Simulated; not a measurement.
{"formula": "BeBr2", "space_group": "Ibam", "property": "relaxed structure and ground state", "method": {"name": "vdW-DF3-opt2", "program": "VASP 6.6.1", "in_general": "The crystal is relaxed with density functional theory in VASP, a plane-wave PAW code, using vdW-DF3-opt2, a nonlocal van der Waals functional, with spin. DFT starts from a learned potential's guess (PET-MAD or PET-OMat) where that lies near the starting structure, and from the starting structure too where the guess goes far. A few collinear magnetic orders are tried wherever a moment survives, and the relaxation keeps the starting symmetry unless such an order lowers it. All this is at 0 K, for perfectly ordered crystals, without zero-point energy, spin–orbit coupling or a Hubbard U. VASP gives the energies, forces and stresses, and our own optimiser moves the atoms and the cell, with the stress corrected for the finite cutoff."}, "values": {"volume_Å3_per_atom": 25.72, "density_g_per_cm3": 3.63, "formation_energy_eV_per_atom": -1.018, "band_gap_eV": 5.09, "least_direct_gap_eV": 5.2, "magnetic_order": "none"}, "structure": {"cell": {"a": 5.434, "b": 10.284, "c": 5.523}, "sites": [["Be", "4a", 0, 0, 0.25], ["Br", "8j", 0.2214, 0.1173, 0]], "relaxed_in": "vdW-DF3-opt2", "starting_structure": "a measured one from the Crystallography Open Database", "before_relaxation": {"space_group": "Ibam", "cell": {"a": 5.569, "b": 10.405, "c": 5.543}, "sites": [["Be", "4a", 0, 0, 0.25], ["Br", "8j", 0.2142, 0.115, 0]]}}, "measured": ["Measured at an unlisted temperature: a = 5.569 Å, b = 10.405 Å and c = 5.543 Å (Zhurnal Neorganicheskoi Khimii 45, 1619, 2000; COD 1526850). The relaxed volume is 3.9% smaller. In the measured cell, the relaxed fractional coordinates put every atom within 0.05 Å of its measured place."], "notes_on_the_results": {"notes": ["Relaxed BeBr₂: space group Ibam, 6 atoms in the primitive cell, 25.72 Å³ per atom, 3.63 g/cm³", "Neighbours: Be has 4 Br at 2.19 Å [BeBr₄ tetrahedron, angles 102 to 113°]. Br has 2 Be at 2.19 Å (78° apart). The shortest Be–Be distance is 2.76 Å.", "The strongest bonds, judged by their lengths, form chains, and the shortest contact between those is Br–Br at 3.85 Å.", "Formation energy: −1.018 eV per atom, from hcp Be (space group P6_3/mmc) and solid Br₂ (space group Cmce).", "Magnetism: no moments survive from a start with parallel spins.", "Band gap (vdW-DF3-opt2): 5.09 eV, indirect, from a point near k = (0.53, 0, 0) to Γ. The least direct gap is 5.20 eV, at Γ. Here k is in the reciprocal axes of the conventional cell."]}, "run_times": {"this_calculation": ["VASP, vdW-DF3-opt2 single point (6 atoms, 32 k-points, spin-polarised, light settings): 30 s on 16 vCPUs (AMD EPYC).", "The learned potential PET-OMat, finite-difference Hessian to precondition DFT's relaxation, 3 runs (6 atoms): 7 to 10 s each on 4 vCPUs (AMD EPYC), summing to 25 s.", "VASP, vdW-DF3-opt2 relaxation, 3 runs (6 atoms): from 60 s (32 k-points, 3 steps) to 2.0 min (32 k-points, 6 steps) on 16 vCPUs, summing to 4.4 min.", "VASP, vdW-DF3-opt2 single point with band energies (6 atoms, 72 k-points, bands at 104 k-points): 45 s on 16 vCPUs (AMD EPYC).", "Together these used 93 vCPU-minutes."]}}